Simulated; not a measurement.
{"formula": "YPd7P2", "space_group": "I4/mmm", "property": "optical response and colour of a metal", "method": {"name": "r²SCAN", "program": "dft", "known_error": "In our tests on 21 metals, its reflectance near 633 nm missed the measured one by 4 percentage points in the median, but by 19 to 28 in copper, TiN and AuAl₂, and in an earlier test by 38 in VN."}, "notes": ["The spectrum is that of independent particles, without local fields or spin–orbit coupling. The free electrons' damping isn't calculated, but taken as 0.1 eV. The transitions between bands are smeared by 0.1 eV, and their lifetimes, which would smooth peaks and dips, are left out.", "A reflectance is a flat surface's at normal incidence, and the colour is that of its mirror reflection in daylight. They and ε are means over polarisations. The film is free-standing and has that mean ε, and the sunlight is AM1.5G. The sphere is far smaller than the wavelength, and a value for a range is a mean over photon energy.", "The lowest plasmon is taken as the first energy at which ε₁ rises through zero with an ε₂ under 2, or under 5 if that zero is sharp."], "values": {"unscreened_plasma_energy_of_free_electrons_eV": 4.04, "least_unscreened_plasma_energy_over_polarisations_eV": 3.32, "polarisation_of_plasmon_and_onset": "across c", "lowest_plasmon_eV": null, "interband_onset_eV": null, "reflectance_percent": {"450 nm": 49, "550 nm": 54, "633 nm": 54, "650 nm": 54}, "permittivity_at_633_nm": {"ε1": 5.0, "ε2": 23}, "interband_ε2": {"0.5 eV": 30, "0.75 eV": 20, "1 eV": 16, "1.25 eV": 12, "1.5 eV": 19, "2 eV": 23, "3 eV": 13, "5 eV": 9.1}, "colour_CIELAB": {"L*": 78, "a*": -1, "b*": 4, "C*": 4}, "sunlight_absorbed_by_an_opaque_piece_percent": 47, "daylight_through_a_10_nm_film_percent": 22, "width_of_hyperbolic_range_eV": 0.0, "absorption_of_a_small_sphere_in_water_um2_per_um3": {"400 to 700 nm": 15, "700 to 1350 nm": 5.8}, "mean_interband_ε2_from_800_to_2500_nm": 18}, "structure": {"cell": {"a": 4.018, "c": 19.823}, "sites": [["Y", "2a", 0, 0, 0], ["Pd", "2b", 0, 0, 0.5], ["Pd", "4d", 0, 0.5, 0.25], ["Pd", "8g", 0, 0.5, 0.1087], ["P", "4e", 0, 0, 0.3252]], "relaxed_in": "r²SCAN", "starting_structure": "a calculated one from the Alexandria database"}, "ground_state": {"method": "r²SCAN", "program": "dft", "energy_above_hull_meV_per_atom": 63, "magnetic_order": "none"}, "notes_on_the_results": {"notes": ["The free electrons' plasma energy is 4.04 eV (4.3 across c and 3.3 along c). The plasmon is given for light polarised across c, where the crystal conducts best. That polarisation's ε₁ first rises through zero at 1.14 eV, but with an ε₂ of 14 that is too damped to count as a plasmon. That polarisation has no plasmon up to 24 eV.", "Up to 8 eV, the mean ε₂ of the transitions between bands has a local peak of 23 at 1.8 eV. For light polarised across c, the ε₂ of the transitions between bands is already over 1 at 0.3 eV, the lowest energy that is looked at, so no onset is given.", "Between 0.5 and 5 eV, a small sphere of it in water absorbs with its most prominent peak at 1.12 eV, where its cross-section for each volume is 7.8 μm² per μm³ and ε is −1.1 + 14i for the polarisation that absorbs most. By 5 eV that cross-section has risen further, to 53. The sphere's plasmon needs ε₁ near −3.5 and a small ε₂.", "From 2.40 eV to 4.02 eV, ε₁ is negative for one polarisation and positive for another, and that is the widest of several such stretches. But to count as hyperbolic it has to be larger in size than ε₂ in both, and no such range is 0.05 eV wide. Within that stretch it comes nearest at 3.16 eV, where ε is 1.6 + 12i across c and −3.4 + 13i along c."]}, "run_times": {"this_property": ["r²SCAN single point with independent-particle optics (10 atoms, 512 k-points, 165 bands, k·p interpolation between the k-points): 1.7 min on 4 vCPUs (AMD EPYC)."]}}